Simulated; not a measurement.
{"formula": "(H3O)Al(H5O2)F5·2H2O", "space_group": "Pc", "property": "surface energy and band edges", "of": {"face": "(1 0 1)", "terminations": ["H, with F at 0.23 Å beneath it as cut", "HF, with F at 0.45 Å beneath it as cut"]}, "method": {"name": "r²SCAN+rVV10 on a slab", "program": "dft"}, "notes": ["The cut parts a slightly buckled plane of atoms, and a face that ends in the whole plane can have very different values.", "The slab's two sides differ, so its energy and stress are their means, and any pair of numbers is in the order of the terminations.", "The slab is bare and stoichiometric. A learned potential (PET-OMat) chose its cut.", "The remaining notes are on the crystal's structure and ground state.", "The gap in r²SCAN+rVV10 is typically 20 to 30% too narrow, by our tests."], "caution": "Some of these results are doubtful; see the notes after them.", "structure": {"cell": {"a": 7.798, "b": 3.635, "c": 13.51, "beta": 108.46}, "sites": [["Al", "2a", -0.0009, 0.017, 0.0008], ["O", "2a", 0.1544, 0.3878, 0.7855], ["O", "2a", 0.4704, 0.3087, 0.1751], ["O", "2a", 0.5001, 0.3542, 0.4966], ["O", "2a", 0.5375, 0.3173, 0.8339], ["O", "2a", 0.8506, 0.3864, 0.216], ["H", "2a", 0.1671, 0.2188, 0.7307], ["H", "2a", 0.1678, 0.2412, 0.8497], ["H", "2a", 0.3463, 0.2109, 0.1543], ["H", "2a", 0.3911, 0.2003, 0.4792], ["H", "2a", 0.4849, 0.4365, 0.1142], ["H", "2a", 0.5065, 0.4831, 0.7632], ["H", "2a", 0.5217, 0.4548, 0.8956], ["H", "2a", 0.606, 0.1915, 0.519], ["H", "2a", 0.6623, 0.2133, 0.8515], ["H", "2a", 0.8336, 0.2431, 0.1509], ["H", "2a", 0.8326, 0.2178, 0.2692], ["H", "2a", 1.003, 0.4964, 0.251], ["F", "2a", 0.1501, 0.0231, 0.1316], ["F", "2a", 0.1887, 0.0199, 0.952], ["F", "2a", 0.8067, 0.0243, 0.0477], ["F", "2a", 0.8437, 0.0244, 0.8693], ["F", "2a", 0.9975, 0.4809, 0.4997]], "relaxed_in": "r²SCAN+rVV10", "starting_structure": "a calculated one from the Materials Project", "slab": {"atoms": 138, "thickness_A": 17.0, "surface_cell": {"a": 3.64, "b": 17.61, "gamma": 90.0}}}, "values": {"mean_surface_energy_J_per_m2": null, "ionisation_energy_eV": null, "electron_affinity_eV": null}, "ground_state": {"method": "r²SCAN+rVV10", "program": "dft", "energy_above_hull_meV_per_atom": 0, "magnetic_order": "none"}, "notes_on_the_results": {"notes": ["As cut, the slab has an electric field inside, from a polar cut or from charge that passes between its sides, and it wasn't relaxed. Another termination of this face needn't have one. Such a field tilts a slab's levels, and makes its energy depend on its thickness. So its figures are unreliable, and none is given as a value.", "The cut breaks 3.1 Al–F (1.79 to 1.81 Å) and 3.1 O–H (1.20 to 1.36 Å) bonds per nm², besides 3.1 H···F (1.68 to 1.70 Å) hydrogen bonds, for the two new faces together."], "on_the_method": {"known_error": "None applies, since it gives no value."}}, "run_times": {"this_property": ["The learned potential PET-OMat, first guess at the structure, which DFT may not use (46 atoms): 18 s on 4 vCPUs (AMD EPYC).", "The learned potential PET-OMat, screening and relaxations of candidate slabs, 7 runs: from 18 s (at most 128 atoms) to 25 min (at most 200 atoms, 8 faces) on 16 vCPUs, summing to 65 min.", "r²SCAN+rVV10 single point, 29 runs: from 10 s (46 atoms, 36 k-points) to 15 min (276 atoms, 28 k-points, cell with vacuum) on 16 vCPUs, summing to 68 min.", "r²SCAN+rVV10 relaxation in a fixed cell, 6 runs (cell with vacuum): from 75 s (92 atoms, 5 k-points, 21 steps) to 3.7 min (230 atoms, 6 k-points, 10 steps) on 16 vCPUs (Intel Xeon), summing to 13 min.", "r²SCAN+rVV10 single point with band energies, 4 runs: from 8 s (46 atoms, 18 k-points, bands at 1 k-point) to 5.3 min (230 atoms, 6 k-points, bands at 17 k-points, cell with vacuum) on 16 vCPUs (Intel Xeon), summing to 11 min.", "HSE06 single point with band energies (46 atoms, 18 k-points, bands at 1 k-point): 45 s on 16 vCPUs (Intel Xeon).", "HSE06 single point, 3 runs (cell with vacuum): from 74 s (138 atoms, 2 k-points) to 95 s (92 atoms, 4 k-points) on 16 vCPUs (Intel Xeon), summing to 4.3 min.", "Together these used 43 vCPU-hours.", "These runs were for 9 cuts of its faces together."]}}